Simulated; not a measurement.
{"series": "Capture at the levels of Ca_Hf–Lu_Hf in monoclinic HfO₂", "what_changes": "the charge", "about": "These values are gathered from the members' own records, and the series may have further members that aren't given here. A pair of members is compared in the methods that have both. The methods disagree on it if two put it in opposite orders, each by more than any stated margin, and it's otherwise too close to tell if one is within that margin. Signs are counted likewise. A percentage is null where the mean size is within the margin. Agreement between methods doesn't show that they're right.", "quantities": [{"quantity": "the level above the valence band, in eV", "methods_and_checks": ["DFT, in supercells of 120 to 224 sites, with the screened hybrid HSE06, r²SCAN with 1/ε∞ of exact exchange (DD-r²SCAN), the middle-range hybrid HISS and plain r²SCAN. Each has its own band edges and its own curves, along the line between the two charges' minima. A small v is a vacancy. HSE06's levels passed their lab check, missing 55 measured ones, mostly in Si, Ge and GaN, by 0.13 eV on average (10% of the gap), while HISS's and r²SCAN's failed it. HSE06's differences within a host missed by 0.14 eV, nearly their own mean size, its only three in oxides were about 0.4 eV too shallow, and no gate oxide or silicon nitride was checked."], "members": [{"member": "(+2/+1)", "note": "Its own record has further notes.", "HSE06": 0.27, "HISS": 0.73}, {"member": "(+1/0)", "note": "Its own record has further notes.", "HSE06": 0.39, "DD-r²SCAN": 0.87, "HISS": 0.9}, {"member": "(0/-1)", "HSE06": 0.87, "DD-r²SCAN": 1.25, "HISS": 1.34, "r²SCAN": 0.22}, {"member": "(-1/-2)", "note": "-2 is never the stable charge. Its own record has further notes.", "HSE06": 2.06, "DD-r²SCAN": 2.24, "HISS": 2.5, "r²SCAN": 1.03}], "agreement": {"margin": 0.03, "all methods": {"on_each_member's_sign": {"agree": 4, "disagree": 0}, "on_each_pair's_order": {"agree": 6, "disagree": 0}}, "HISS against HSE06": {"on_each_member's_sign": {"agree": 4, "disagree": 0}, "on_each_pair's_order": {"agree": 6, "disagree": 0}, "mean_difference": 0.47, "mean_absolute_difference_as_percent_of_the_mean_size": 52.4, "mean_absolute_difference_in_changes_between_members_as_percent_of_their_mean_size": 3.8}, "DD-r²SCAN against HSE06": {"on_each_member's_sign": {"agree": 3, "disagree": 0}, "on_each_pair's_order": {"agree": 3, "disagree": 0}, "mean_difference": 0.347, "mean_absolute_difference_as_percent_of_the_mean_size": 31.3, "mean_absolute_difference_in_changes_between_members_as_percent_of_their_mean_size": 18.0}, "r²SCAN against HSE06": {"on_each_member's_sign": {"disagree": 0}, "on_each_pair's_order": {"disagree": 0}, "mean_difference": -0.84, "mean_absolute_difference_as_percent_of_the_mean_size": 57.3, "mean_absolute_difference_in_changes_between_members_as_percent_of_their_mean_size": 31.9}}}, {"quantity": "the mean of the two charges' relaxation energies, in eV", "methods_and_checks": ["DFT, in supercells of 120 to 224 sites, with the screened hybrid HSE06, r²SCAN with 1/ε∞ of exact exchange (DD-r²SCAN), the middle-range hybrid HISS and plain r²SCAN. Each has its own band edges and its own curves, along the line between the two charges' minima. A small v is a vacancy. These missed their lab check: 20 in HSE06, mostly in GaN, were too large by 0.17 eV on average (53% of their mean), as an offset and not a factor, though changes within a host were good to 28%."], "members": [{"member": "(+2/+1)", "note": "Its own record has further notes."}, {"member": "(+1/0)", "note": "Its own record has further notes. HSE06's, DD-r²SCAN's and HISS's rest on an extended curve.", "HSE06": 1.16, "DD-r²SCAN": 1.25, "HISS": 1.42}, {"member": "(0/-1)", "note": "HSE06's, DD-r²SCAN's and r²SCAN's rest on an extended curve.", "HSE06": 1.35, "DD-r²SCAN": 1.43, "HISS": 1.56, "r²SCAN": 0.9}, {"member": "(-1/-2)", "note": "-2 is never the stable charge. Its own record has further notes. DD-r²SCAN's, HISS's and r²SCAN's rest on an extended curve.", "DD-r²SCAN": 3.72, "HISS": 4.15}]}, {"quantity": "the classical barrier to capturing an electron, in eV, where the level is in the gap and the curves give one under 2.5", "methods_and_checks": ["DFT, in supercells of 120 to 224 sites, with the screened hybrid HSE06, r²SCAN with 1/ε∞ of exact exchange (DD-r²SCAN), the middle-range hybrid HISS and plain r²SCAN. Each has its own band edges and its own curves, along the line between the two charges' minima. A small v is a vacancy. These missed their lab check: half of 16 in HSE06 were 0.12 to 2.3 eV where the measured activation energy is under 0.09, so a high one doesn't show that the real capture is slow."], "members": [{"member": "(+2/+1)", "note": "Its own record has further notes."}, {"member": "(+1/0)", "note": "Its own record has further notes. HSE06's is over 2.5."}, {"member": "(0/-1)", "note": "HSE06's rests on an extended curve."}, {"member": "(-1/-2)", "note": "-2 is never the stable charge. Its own record has further notes. r²SCAN's rests on an extended curve.", "r²SCAN": 0.05}]}, {"quantity": "the classical barrier to capturing a hole, in eV, where the level is in the gap and the curves give one under 2.5", "methods_and_checks": ["DFT, in supercells of 120 to 224 sites, with the screened hybrid HSE06, r²SCAN with 1/ε∞ of exact exchange (DD-r²SCAN), the middle-range hybrid HISS and plain r²SCAN. Each has its own band edges and its own curves, along the line between the two charges' minima. A small v is a vacancy. These missed their lab check: half of 16 in HSE06 were 0.12 to 2.3 eV where the measured activation energy is under 0.09, so a high one doesn't show that the real capture is slow."], "members": [{"member": "(+2/+1)", "note": "Its own record has further notes."}, {"member": "(+1/0)", "note": "Its own record has further notes. HSE06's, DD-r²SCAN's and HISS's rest on an extended curve.", "DD-r²SCAN": 0.02, "HISS": 0.04}, {"member": "(0/-1)", "note": "HSE06's, DD-r²SCAN's, HISS's and r²SCAN's rest on an extended curve.", "HSE06": 0.03, "DD-r²SCAN": 0.0, "HISS": 0.01, "r²SCAN": 0.09}, {"member": "(-1/-2)", "note": "-2 is never the stable charge. Its own record has further notes. DD-r²SCAN's rests on an extended curve."}]}]}